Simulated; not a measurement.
{"reaction": "NI2 → NI + I", "what": "Loss of I from nitrogen diiodide as a radical, in the gas", "about": "Each species is calculated as one uncharged molecule in vacuum, in its lowest form found, whatever its form in a real solid, liquid or vapour. Molecules are chosen to fill series, and some have never been made.", "series": ["Loss of I from MI2 as a radical, in the gas", "Loss of X from NX2 as a radical, in the gas", "Loss of I from NIₙ as a radical, in the gas"], "method": {"program": "The DFT code, in Gaussian basis sets, with all electrons and scalar relativity (X2C).", "structures": "Shapes, conformers and spins were searched with the learned potential OrbMol-v2. The lowest few of each spin were then relaxed in PBE0-D3(BJ), which also gave the harmonic vibrations. That used x2c-TZVPPall on C and H, and the energies' basis on other atoms.", "energies": "Single points on those structures, each with a search for lower electronic states, in x2c-TZVPPall (quadruple zeta from K on) with added diffuse functions, and with no counterpoise correction. Open shells are unrestricted, and so is a singlet where that lowers it. Each species has the spin that is lowest in ωB97M-V, which is the main method. ωB97M(2) is a double hybrid.", "CCSD(T)": "On restricted Hartree–Fock orbitals, in x2c-TZVPPall, plus MP2's change on going to x2c-QZVPPall with added diffuse functions. Hf to Hg instead have cc-pwCVTZ-PP and cc-pwCVQZ-PP, with core potentials. The valence is correlated, with any shells just under it, and the rest is frozen. It isn't extrapolated to a complete basis.", "thermal_terms": "An ideal gas at 1 bar, of rigid rotors with PBE0-D3(BJ)'s unscaled harmonic vibrations. The entropy of modes under about 100 cm⁻¹ is damped by Grimme's formula. Only one conformer counts, so entropies and free energies of floppy molecules are rough. All the methods share these terms, and the spin–orbit shift.", "charges_and_bond_orders": "Intrinsic charges and spin populations come from the DFT code's own form of intrinsic atomic orbitals, and bond orders are Wiberg–Mayer indices in similar orbitals.", "spin_orbit_coupling": "Its shift is that of self-consistent two-component PBE0, in a triple-zeta basis with spin–orbit core potentials on heavy atoms. A light degenerate radical has its first-order lowering instead, and a free F, Cl or Br atom has its hydride's shift plus that lowering (an atom's from the DFT code's built-in PBE atom)."}, "check_against_measurements": "This reaction counts as unchecked, as the check had too few cases like it. On 36 measured main-group bond enthalpies (nearly all to H, halogens or alkyls, and none of them to Ga or In), ωB97M-V is off by a mean of 10 kJ/mol (3.1%), and passes the marks that were set beforehand.", "check_of_the_search": "Of 139 random reactions that were searched again, with 2.5 times the effort and other random starts, 0 of 263 species and 2 of 32 saddles came out over 4 kJ/mol lower. The largest fall in a barrier was 41 kJ/mol (13%). The reaction enthalpies moved by a mean of 0.1 kJ/mol (0.04%). That leaves out 1 whose repeat hadn't ended.", "products_less_reactants": {"enthalpy_at_298_K_kJ_per_mol": {"ωB97M-V": 114.2, "PBE0-D3(BJ)": 128.0, "r²SCAN-D4": 125.5, "ωB97M(2)": 126.6, "CCSD(T)": 124.0}, "agreement": "The 5 values agree on its sign. They span 14 kJ/mol, or 12% of ωB97M-V's.", "its_parts_kJ_per_mol": {"ωB97M-V electronic energy": 142.6, "spin–orbit shift": -27.6, "PBE0-D3(BJ) zero-point energy": -3.6, "heating to 298 K": 2.8}, "PBE0-D3(BJ)_entropy_at_298_K_J_per_mol_K": 114, "ωB97M-V_Gibbs_energy_at_1_bar_kJ_per_mol": {"298 K": 80, "500 K": 57, "700 K": 34}, "D3(BJ)_dispersion's_part_of_PBE0's_value_kJ_per_mol": 6.3}, "the_broken_bond_in_PBE0-D3(BJ)": {"ligand": "I", "distances_Å": {"N–I": 2.02}, "bond_order": 1.17, "relaxed_force_constant_N_per_m": 229, "ligand's_intrinsic_charge_e": 0.3, "ligand's_Bader_charge_e": 0.35, "electronic_energy_to_part_the_unrelaxed_fragments_kJ_per_mol": 160, "their_relaxation_afterwards_kJ_per_mol": {"the rest": -4, "the ligand": 0}}, "ceilings_on_the_rate": {"method": "A rough ceiling, as no path was searched: the equilibrium constant, times the rate at which the two products would rejoin if every collision of hard spheres 5 Å across did so, and at most kT/h. A barrier to rejoining, a change of spin or the need to line up makes the real rate lower, perhaps by powers of ten. It's the forward rate alone, in the high-pressure limit, so a small molecule at a reactor's pressure can be far slower, and a surface far faster. The rates aren't checked against measurements, and an error of 10 kJ/mol changes one 8-fold at 300 °C. The methods share their entropies, whose error can be tenfold too, and isn't in the spread.", "200 °C": {"log10_of_the_rate_per_s": {"ωB97M-V": 3.0, "PBE0-D3(BJ)": 1.5, "r²SCAN-D4": 1.8, "ωB97M(2)": 1.7, "CCSD(T)": 1.9}, "spread_across_methods_in_powers_of_ten": 1.5, "in_ωB97M-V": {"set_by": "the products' parting", "ΔH_kJ_per_mol": 115, "log10_of_the_prefactor_of_exp(−ΔH/RT)_per_s": 15.7}}, "300 °C": {"log10_of_the_rate_per_s": {"ωB97M-V": 5.2, "PBE0-D3(BJ)": 4.0, "r²SCAN-D4": 4.2, "ωB97M(2)": 4.1, "CCSD(T)": 4.3}, "spread_across_methods_in_powers_of_ten": 1.3, "in_ωB97M-V": {"set_by": "the products' parting", "ΔH_kJ_per_mol": 115, "log10_of_the_prefactor_of_exp(−ΔH/RT)_per_s": 15.7}}, "400 °C": {"log10_of_the_rate_per_s": {"ωB97M-V": 6.7, "PBE0-D3(BJ)": 5.7, "r²SCAN-D4": 5.9, "ωB97M(2)": 5.8, "CCSD(T)": 6.0}, "spread_across_methods_in_powers_of_ten": 1.1, "in_ωB97M-V": {"set_by": "the products' parting", "ΔH_kJ_per_mol": 115, "log10_of_the_prefactor_of_exp(−ΔH/RT)_per_s": 15.6}}}, "species": [{"species": "NI2", "name": "nitrogen diiodide", "formula": "I2N", "spin": "doublet", "⟨S²⟩_in_ωB97M-V": 0.764, "starts_relaxed": {"by the learned potential": 8, "by DFT, until clearly higher": 3}, "in_PBE0-D3(BJ)": {"bonds_to_the_centre": [{"ligand": "I", "count": 2, "distances_Å": {"N–I": 2.02}, "bond_order": 1.17, "relaxed_force_constant_N_per_m": 229, "ligand's_intrinsic_charge_e": 0.3}], "angles_degrees": {"I–N–I": [115]}, "centre's_charge_e": {"intrinsic": -0.6, "Bader": -0.71}, "centre's_intrinsic_spin_population": 0.8, "dipole_moment_D": 1.09, "highest_filled_level_eV": -7.23, "orbital_gap_eV": 3.63, "zero_point_energy_kJ_per_mol": 7.4, "entropy_at_298_K_J_per_mol_K": 310, "strongest_harmonic_infrared_bands_[cm⁻¹,km/mol]": [[620, 84]], "atoms_Å": "N 0.000 0.000 0.000; I -0.796 -0.157 1.850; I 1.699 -1.054 -0.290"}}, {"species": "NI", "name": "nitrogen monoiodide", "formula": "IN", "spin": "triplet", "⟨S²⟩_in_ωB97M-V": 2.021, "spins_tried": ["singlet", "triplet"], "starts_relaxed": {"by the learned potential": 18, "by DFT, until clearly higher": 2}, "in_PBE0-D3(BJ)": {"bonds_to_the_centre": [{"ligand": "I", "count": 1, "distances_Å": {"N–I": 1.953}, "bond_order": 1.49, "relaxed_force_constant_N_per_m": 305, "ligand's_intrinsic_charge_e": 0.39}], "centre's_charge_e": {"intrinsic": -0.39, "Bader": -0.42}, "centre's_intrinsic_spin_population": 1.78, "dipole_moment_D": 1.69, "highest_filled_level_eV": -7.65, "orbital_gap_eV": 4.77, "zero_point_energy_kJ_per_mol": 3.8, "entropy_at_298_K_J_per_mol_K": 243, "strongest_harmonic_infrared_bands_[cm⁻¹,km/mol]": [[641, 26]], "atoms_Å": "N 0.000 0.000 0.000; I -1.816 -0.395 0.601"}}, {"species": "I", "name": "iodine atom", "formula": "I", "smiles": "[I]", "spin": "doublet", "⟨S²⟩_in_ωB97M-V": 0.753}], "run_times": ["search over shapes, conformers and spins, with the learned potential OrbMol-v2, 2 runs (2 to 3 atoms): 10 to 13 s each on 4 vCPUs (AMD EPYC).", "PBE0-D3(BJ) relaxations and vibrations, in the DFT code, 3 runs (1 to 3 atoms): 6 to 361 s each on 4 vCPUs (AMD EPYC).", "single points in four functionals, with PBE0's charges and bond orders, in the DFT code, 3 runs (1 to 3 atoms): 7 to 66 s each on 4 vCPUs (AMD EPYC).", "PBE0 single points without and with spin–orbit coupling, in the DFT code, 3 runs (1 to 3 atoms): 4 to 27 s each on 4 vCPUs (AMD EPYC).", "CCSD(T) in a triple-zeta basis, and MP2 in a quadruple-zeta one, in the DFT code (3 atoms): 54 s on 8 vCPUs (AMD EPYC).", "CCSD(T) in a triple-zeta basis, and MP2 in a quadruple-zeta one, in the DFT code, 2 runs (1 to 2 atoms): 5 to 13 s each on 4 vCPUs (AMD EPYC).", "PBE0-D3(BJ) single points of the two unrelaxed fragments, in the DFT code (2 atoms): 7 s on 4 vCPUs (AMD EPYC)."]}